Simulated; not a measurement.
{"formula": "BaFe2P4", "space_group": "I4/mmm", "property": "electric field gradients and quadrupole couplings", "method": {"name": "r²SCAN", "program": "dft", "known_error": "In our tests on 74 crystals, none a known magnet or with a U, 83 quadrupole couplings lay typically 10% from the measured ones, but small ones can be far off, and in four salts with nearly degenerate d orbitals Fe's Mössbauer splittings were mostly 1.6 to 3 times too large."}, "notes": ["The gradients are for atoms at rest. Vzz is the tensor's principal value of largest size. A coupling is the size of eQVzz/h, for the isotope's tabulated quadrupole moment Q (Stone, IAEA, INDC(NDS)-0833, 2021).", "The gradients are those of the magnetic state, whose order, uneven filling of the orbitals or slight distortion can give a site a gradient or an asymmetry that the structure's symmetry forbids. Where it makes a site's atoms differ, the largest is given. An NQR line leaves out the hyperfine field of that order, which would split it.", "The remaining notes are on the crystal's structure and ground state.", "r²SCAN puts the magnetic metals Cr, Fe and Co too low in energy beside many of their compounds, so one that has been made can seem unstable, most of all where that element is among its competing phases.", "r²SCAN can give a metal moments that are too large, or that the real one lacks, and can choose the wrong order."], "caution": "Some of these results are doubtful; see the notes after them.", "values": {"sites": {"Ba": {"Vzz_1e21_V_per_m2": -4.79, "asymmetry": 0.0, "Vzz_axis": "along c", "isotope": "137Ba", "quadrupole_coupling_size_MHz": 27.3, "highest_NQR_line_MHz": 13.7}, "Fe": {"Vzz_1e21_V_per_m2": 2.89, "asymmetry": 0.0}, "P": {"Vzz_1e21_V_per_m2": -7.83, "asymmetry": 0.97}}}, "structure": {"cell": {"a": 6.692, "c": 5.564}, "sites": [["Ba", "2a", 0, 0, 0], ["Fe", "4d", 0, 0.5, 0.25], ["P", "8j", 0.2515, 0.5, 0]], "relaxed_in": "r²SCAN", "starting_structure": "a calculated one from the Alexandria database"}, "ground_state": {"method": "r²SCAN", "program": "dft", "energy_above_hull_meV_per_atom": 118, "magnetic_order": "antiferromagnetic", "kind_of_order_is_decided_in_this_method": false}, "notes_on_the_results": {"notes": ["At Fe and P, a coarser mesh of k-points may change the gradient by up to a quarter, or by 0.04 × 10²¹ V/m² where it is small.", "Where the asymmetry is near 1, Vzz's sign and axis say little.", "The remaining notes are on the crystal's structure and ground state.", "The magnetic order is undecided, since the lowest states are too close to rank with confidence."]}, "run_times": {"this_property": ["r²SCAN single point with electric field gradients, 2 runs (14 atoms, spin-polarised): 25 s (360 k-points) and 32 s (768 k-points) on 16 vCPUs (AMD EPYC)."]}}